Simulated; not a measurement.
{"material": "amorphous SiO₂/largely crystalline HfO₂ with an oxide layer of 75% Sr and 25% Tc", "family": "dipole layers between amorphous silica and largely crystalline hafnia", "design": {"dopant": "Tc", "codopant": "Sr", "share": 75}, "added_cations_1e14_per_cm2": {"Sr": 5.44, "Tc": 1.81}, "method": "Learned potentials made this structure. NEP89 quenched the two films, and PET-MAD relaxed them, and then, with every mass set to 25 u, melted the middle of the stack at 5000 K, held it at 3200 K for 4.5 ps, cooled it to 1400 K in 9 ps and then to 100 K, and relaxed it. r²SCAN at 500 eV (PAW, Γ point, dipole correction) then relaxed it for up to 12 steps, towards 0.12 eV/Å. Atoms tagged 0 stayed where the potentials put them, and those tagged 2 moved as one body. The undoped stacks' and crystalline oxides' values were calculated beforehand in the DFT code, with the same PAW files. A threshold shift is the vacuum step of a blank, which is the same stack with a layer of HfO₂, less this stack's. In trials with Tc alone, no chain of bonds joined the silica to the hafnia in 8 of 11 cells. The shift of such a cell is that of two separate faces with the oxide between them, and not of a bonded gate stack.", "check_against_measurements": "This method missed its check: for six elements, differences between mean shifts were 0.32 V off, where 0.25 was allowed and predicting no change gives 0.44. That supports a large change's direction, and not its size. The other quantities are unchecked. Measured with Sr alone, in other stacks: the most negative of five caps of unknown dose (Kirsch et al., Applied Physics Letters, 2008), whose shifts were 0.25 to 0.6 V in size (Sivasubramani et al., VLSI Symposium 2007). No measured shift was compared for Tc.", "limits": "There is no silicon channel, gate metal or fixed charge, and the layer was put at the interface by hand. The potentials have no explicit long-range electrostatics. PET-MAD's energies favour large dipoles more than r²SCAN's do, so it probably exaggerates differences between layers. The slab's free faces can set its gap. The melt's height is fixed by an assumed volume for each oxide, which the added thickness mostly repeats.", "note": "This is one small glass. Its step scatters from glass to glass by 0.6 to 1.2 V, depending on the layer, so only the mean of many is a prediction. A state's shares are as the DFT code divides it among the atoms, and another division would give other shares.", "zero_of_the_shifts": "The blank only adds HfO₂ to HfO₂, which should shift nothing, yet its vacuum step lies 0.26 ± 0.05 V from that of the stack with no layer, for an unknown cause. So the zero of these shifts is unsure by about that much, and those from the blank were mostly more negative than the measured ones.", "threshold_shift_of_all_cells_V": {"mean": -0.883, "standard_error": 0.09, "cells": 110, "mean_from_the_stack_with_no_layer": -0.602}, "r2SCAN": {"vacuum_step_hafnia_less_silica_eV": -2.054, "slab_gap_eV": 0.6, "highest_filled_state_shares": {"O": 0.94, "Si": 0.04, "Hf": 0.0, "Tc": 0.0, "Sr": 0.02}, "lowest_empty_state_shares": {"O": 0.48, "Si": 0.0, "Hf": 0.03, "Tc": 0.49, "Sr": 0.0}, "threshold_shift_V": 0.952, "largest_force_left_eV_per_angstrom": 1.002, "dopants": {"Sr": {"effective_coordination_number": 5.37, "oxygen_bond_angstrom": 2.552, "share_of_its_oxygens_on_Si": 0.45, "share_of_its_oxygens_on_Hf": 0.55}, "Tc": {"effective_coordination_number": 4.18, "oxygen_bond_angstrom": 1.753, "share_of_its_oxygens_on_Si": 0.11, "share_of_its_oxygens_on_Hf": 0.56}}, "Si_O_Si_bridges": 45, "oxygens_on_one_Si": 7, "O_O_bonds": 0}, "structure_from_the_learned_potentials": {"cell_angstrom": [10.5, 10.5, 30.0], "elements": "O Si O Si O O Si Si O Si O Si O O O O Si O O O O Si Si O O O Si O O O O O Si O O O O Si O O O O Si O O Si Si Si O O O Si O O Si O O O O O O Si Si O O O O O Si Si Si Si O O O O O Hf O Hf O Hf O O O O Hf O O O Hf O O O Hf Hf O O O O O Hf O O O Hf O O O O O Hf Hf Hf Hf Hf Hf O O Hf O O O O Hf Hf O Hf O O Hf O Hf O O O O Hf Hf Hf O O O O O Tc Sr O O O O O Sr O Sr O Tc O Sr O O O O Sr Sr", "tags": "110001111000001110101000011001101010100010010100000011001001111111111100121211121111221212211211111221221222122112122122212212122222111122121211111111111111111111111", "positions_angstrom": [[3.331, 8.87, 11.24], [6.508, 0.07, 11.69], [5.775, 4.204, 5.697], [0.482, 7.724, 6.341], [7.397, 4.171, 7.707], [2.881, 3.613, 10.059], [5.008, 2.487, 12.818], [3.133, 7.916, 12.568], [7.796, 0.768, 12.397], [7.151, 4.893, 6.26], [1.87, 5.605, 8.576], [2.647, 4.184, 8.586], [4.549, 8.046, 6.598], [10.038, 4.964, 7.572], [6.923, 2.583, 9.78], [8.601, 3.51, 11.715], [6.444, 6.49, 9.912], [0.224, 9.252, 5.796], [7.701, 7.612, 9.793], [6.677, 8.81, 7.711], [5.255, 1.058, 11.966], [1.114, 0.074, 6.249], [10.056, 5.0, 5.941], [2.691, 8.866, 8.502], [0.391, 0.531, 7.617], [1.288, 4.519, 11.974], [0.987, 6.18, 11.451], [0.072, 7.45, 7.916], [1.223, 1.496, 5.468], [10.418, 5.752, 10.158], [1.462, 10.325, 10.139], [8.544, 4.627, 5.436], [2.169, 8.886, 10.075], [0.797, 4.043, 5.46], [3.462, 3.068, 12.573], [3.434, 2.932, 5.752], [6.888, 10.134, 10.122], [5.918, 7.465, 7.23], [4.088, 4.281, 7.851], [10.306, 6.548, 5.458], [4.552, 7.539, 13.345], [8.363, 1.619, 7.802], [0.286, 5.98, 8.597], [10.258, 0.024, 12.141], [2.669, 10.062, 6.302], [7.221, 3.639, 10.998], [9.507, 0.617, 8.424], [7.537, 9.067, 9.057], [5.611, 6.534, 8.522], [2.092, 7.518, 6.289], [8.942, 9.605, 8.529], [4.738, 3.371, 6.654], [10.204, 3.737, 15.278], [9.84, 1.248, 9.871], [7.131, 2.637, 8.192], [1.788, 3.089, 7.714], [6.387, 9.132, 12.409], [5.706, 2.26, 7.425], [6.842, 6.506, 6.292], [7.262, 6.781, 13.04], [4.282, 9.191, 18.483], [9.104, 0.395, 13.284], [5.972, 7.555, 12.546], [5.493, 7.044, 11.063], [0.034, 6.502, 12.761], [1.071, 7.79, 10.585], [8.078, 4.011, 17.532], [1.336, 2.005, 11.528], [0.488, 0.818, 10.922], [2.255, 3.314, 11.517], [1.808, 2.898, 6.076], [3.081, 8.616, 6.936], [4.037, 9.989, 15.729], [2.051, 9.003, 24.56], [8.997, 7.91, 20.399], [5.551, 9.001, 24.556], [2.991, 3.111, 20.304], [0.159, 6.563, 20.469], [5.907, 8.06, 20.682], [3.802, 2.603, 24.122], [9.023, 0.132, 20.96], [4.082, 8.47, 20.514], [9.255, 8.543, 17.407], [0.261, 0.454, 18.903], [3.804, 4.073, 22.731], [7.303, 4.072, 22.74], [1.966, 10.113, 18.61], [2.06, 6.56, 24.504], [0.857, 0.774, 16.068], [0.301, 4.076, 22.743], [7.3, 2.599, 24.126], [8.555, 6.155, 15.864], [5.732, 2.139, 19.401], [9.05, 6.559, 24.511], [3.98, 1.45, 20.19], [9.362, 9.524, 19.229], [0.802, 6.313, 16.152], [2.514, 4.967, 17.981], [1.8, 5.419, 20.878], [2.055, 3.752, 24.552], [7.305, 1.346, 22.54], [3.649, 4.869, 19.546], [3.809, 6.601, 22.545], [0.294, 1.35, 22.545], [8.683, 1.267, 16.593], [5.554, 5.19, 23.028], [0.299, 9.321, 22.746], [7.304, 6.599, 22.549], [2.703, 10.177, 20.557], [3.8, 9.321, 22.739], [9.049, 3.75, 24.56], [7.244, 0.985, 20.352], [1.769, 6.784, 17.812], [3.802, 7.852, 24.132], [7.713, 7.454, 17.002], [0.301, 7.854, 24.139], [9.051, 5.191, 23.035], [0.966, 8.188, 19.373], [5.552, 1.307, 24.492], [7.301, 7.851, 24.136], [3.8, 1.346, 22.54], [7.278, 6.315, 18.558], [7.303, 9.318, 22.741], [5.553, 6.557, 24.505], [9.764, 4.891, 16.928], [0.3, 2.603, 24.13], [7.574, 10.227, 18.858], [5.552, 10.435, 23.022], [0.303, 6.602, 22.554], [9.049, 9.002, 24.564], [2.05, 10.438, 23.028], [5.549, 3.749, 24.552], [6.842, 4.003, 19.066], [3.448, 6.95, 19.454], [7.09, 5.104, 10.267], [9.018, 5.372, 20.915], [2.049, 1.311, 24.496], [9.05, 10.439, 23.029], [7.33, 6.753, 20.52], [2.054, 5.192, 23.03], [2.605, 6.462, 11.98], [9.047, 1.308, 24.503], [3.198, 1.144, 18.343], [8.151, 2.722, 20.014], [5.989, 3.562, 12.081], [4.236, 8.655, 16.728], [0.091, 2.699, 20.228], [8.981, 9.512, 14.064], [0.062, 2.926, 17.5], [9.63, 1.647, 14.183], [5.41, 0.076, 20.947], [2.119, 8.792, 17.11], [4.787, 2.23, 16.663], [0.035, 5.783, 18.603], [2.128, 5.546, 14.23], [2.148, 8.306, 13.751], [10.104, 1.954, 16.038], [5.859, 5.14, 20.663], [8.723, 4.879, 13.52], [5.187, 2.4, 14.397], [6.002, 8.365, 16.513], [3.668, 7.04, 16.373], [5.056, 4.239, 18.189], [9.109, 8.148, 11.9], [0.387, 8.694, 15.223]]}, "structure_after_r2SCAN": {"cell_angstrom": [10.5, 10.5, 30.0], "elements": "O Si O Si O O Si Si O Si O Si O O O O Si O O O O Si Si O O O Si O O O O O Si O O O O Si O O O O Si O O Si Si Si O O O Si O O Si O O O O O O Si Si O O O O O Si Si Si Si O O O O O Hf O Hf O Hf O O O O Hf O O O Hf O O O Hf Hf O O O O O Hf O O O Hf O O O O O Hf Hf Hf Hf Hf Hf O O Hf O O O O Hf Hf O Hf O O Hf O Hf O O O O Hf Hf Hf O O O O O Tc Sr O O O O O Sr O Sr O Tc O Sr O O O O Sr Sr", "tags": "110001111000001110101000011001101010100010010100000011001001111111111100121211121111221212211211111221221222122112122122212212122222111122121211111111111111111111111", "positions_angstrom": [[3.633, 8.782, 11.019], [6.59, -0.006, 11.765], [5.775, 4.204, 5.697], [0.482, 7.724, 6.341], [7.397, 4.171, 7.707], [2.835, 3.57, 10.045], [4.964, 2.56, 12.698], [3.362, 8.027, 12.466], [7.908, 0.524, 12.532], [7.151, 4.893, 6.26], [1.87, 5.605, 8.576], [2.647, 4.184, 8.586], [4.549, 8.046, 6.598], [10.038, 4.964, 7.572], [6.899, 2.56, 9.765], [8.36, 3.29, 11.884], [6.516, 6.425, 9.87], [0.224, 9.252, 5.796], [7.704, 7.605, 9.762], [6.677, 8.81, 7.711], [5.406, 1.064, 12.102], [1.114, 0.074, 6.249], [10.056, 5.0, 5.941], [2.691, 8.866, 8.502], [0.391, 0.531, 7.617], [1.355, 4.623, 11.944], [1.11, 6.328, 11.484], [0.072, 7.45, 7.916], [1.223, 1.496, 5.468], [10.476, 5.857, 10.196], [1.647, 10.4, 10.259], [8.544, 4.627, 5.436], [2.311, 8.94, 10.074], [0.797, 4.043, 5.46], [3.353, 2.969, 12.503], [3.434, 2.932, 5.752], [6.924, 10.114, 10.168], [5.918, 7.465, 7.23], [4.088, 4.281, 7.851], [10.306, 6.548, 5.458], [4.684, 7.444, 13.328], [8.363, 1.619, 7.802], [0.286, 5.98, 8.597], [10.348, -0.089, 12.16], [2.669, 10.062, 6.302], [7.143, 3.644, 10.965], [9.507, 0.617, 8.424], [7.537, 9.067, 9.057], [5.611, 6.534, 8.522], [2.092, 7.518, 6.289], [8.942, 9.605, 8.529], [4.738, 3.371, 6.654], [10.872, 3.482, 14.943], [9.858, 1.151, 9.899], [7.131, 2.637, 8.192], [1.788, 3.089, 7.714], [6.412, 9.004, 12.373], [5.706, 2.26, 7.425], [6.842, 6.506, 6.292], [7.429, 6.681, 13.094], [5.202, 8.896, 18.15], [9.255, 0.203, 13.388], [6.133, 7.408, 12.563], [5.609, 6.803, 11.134], [0.178, 6.714, 12.757], [1.226, 7.854, 10.608], [9.036, 3.842, 17.331], [1.14, 2.085, 11.566], [0.515, 0.777, 10.956], [2.15, 3.302, 11.472], [1.808, 2.898, 6.076], [3.081, 8.616, 6.936], [4.778, 9.687, 15.417], [3.046, 8.611, 24.224], [10.011, 7.516, 20.154], [6.546, 8.609, 24.22], [3.998, 2.791, 19.971], [1.145, 6.17, 20.135], [6.865, 7.612, 20.484], [4.796, 2.211, 23.786], [9.999, -0.241, 20.625], [5.085, 8.124, 20.288], [10.312, 8.231, 17.099], [1.212, 0.064, 18.583], [4.799, 3.681, 22.396], [8.298, 3.68, 22.405], [2.877, 9.658, 18.397], [3.054, 6.168, 24.169], [1.562, 0.622, 15.4], [1.295, 3.684, 22.408], [8.295, 2.207, 23.791], [9.479, 6.025, 15.576], [6.66, 1.743, 19.215], [10.045, 6.167, 24.176], [4.894, 1.082, 19.938], [10.344, 9.108, 18.947], [1.85, 5.89, 15.757], [3.568, 4.607, 17.653], [2.82, 5.06, 20.548], [3.049, 3.36, 24.216], [8.3, 0.954, 22.205], [4.659, 4.602, 19.31], [4.804, 6.209, 22.21], [1.288, 0.958, 22.21], [9.728, 0.847, 16.682], [6.548, 4.798, 22.693], [1.293, 8.929, 22.411], [8.299, 6.207, 22.214], [3.623, 9.791, 20.344], [4.794, 8.929, 22.404], [10.044, 3.358, 24.224], [8.184, 0.51, 20.008], [2.741, 6.416, 17.436], [4.797, 7.46, 23.797], [8.64, 7.384, 16.636], [1.296, 7.462, 23.804], [10.046, 4.799, 22.7], [1.928, 7.82, 19.098], [6.547, 0.915, 24.156], [8.296, 7.459, 23.8], [4.795, 0.954, 22.205], [8.172, 6.291, 18.168], [8.298, 8.926, 22.406], [6.547, 6.165, 24.17], [10.666, 4.66, 16.57], [1.294, 2.211, 23.794], [8.468, 9.63, 18.606], [6.547, 10.043, 22.687], [1.298, 6.21, 22.219], [10.044, 8.61, 24.228], [3.044, 10.046, 22.693], [6.543, 3.357, 24.217], [7.759, 3.516, 18.796], [4.43, 6.656, 19.14], [7.332, 5.092, 10.17], [9.988, 4.963, 20.544], [3.044, 0.919, 24.161], [10.044, 10.047, 22.694], [8.33, 6.382, 20.156], [3.049, 4.8, 22.694], [2.716, 6.549, 12.071], [10.042, 0.916, 24.167], [4.016, 0.769, 18.153], [9.111, 2.22, 19.608], [5.689, 3.708, 11.773], [5.136, 8.403, 16.424], [1.013, 2.294, 19.824], [9.226, 9.308, 14.162], [1.055, 2.705, 17.132], [9.728, 1.509, 14.217], [6.334, -0.39, 20.608], [3.032, 8.43, 16.8], [4.633, 2.473, 16.512], [1.058, 5.456, 18.247], [3.41, 5.024, 13.928], [2.552, 8.878, 13.476], [10.842, 1.706, 15.77], [6.859, 4.751, 20.323], [9.332, 4.708, 13.322], [5.133, 2.844, 14.259], [6.852, 8.244, 16.098], [4.636, 6.756, 16.056], [6.005, 3.879, 17.943], [9.12, 8.123, 11.806], [0.838, 8.171, 14.797]]}, "run_times": ["melt and quench of 2 cells with the learned potential PET-MAD, 64 runs (165 atoms): 2,570 to 5,866 s each on 4 vCPUs (AMD EPYC, Intel Xeon).", "r²SCAN relaxation, 127 runs (165 atoms): 171 to 1,228 s each on 16 vCPUs (AMD EPYC, Intel Xeon).", "HSE06 single point, 4 runs (165 atoms): 699 to 2,235 s each on 16 vCPUs (AMD EPYC, Intel Xeon)."]}